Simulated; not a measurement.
{"formula": "Ta5W4Ir", "space_group": "P4/mmm", "property": "electric field gradients and quadrupole couplings", "method": {"name": "r²SCAN", "program": "dft", "known_error": "These runs use's own PAW data, which differ from the ground state's."}, "notes": ["The gradients are for atoms at rest. Vzz is the tensor's principal value of largest size. A coupling is the size of eQVzz/h, for the isotope's tabulated quadrupole moment Q (Stone, IAEA, INDC(NDS)-0833, 2021). A site's number counts its element's sites in the structure's order.", "Spin–orbit coupling is left out, which can move the gradients at and beside Ta, W and Ir. In our tests it moved some heavy elements' by next to nothing, and Bi's in Bi₂Se₃ by over half.", "We haven't compared a gradient at W1 and W2 with measurement, so the known error doesn't cover it."], "caution": "Some of these results are doubtful; see the notes after them.", "structure": {"cell": {"a": 3.23, "c": 15.999}, "sites": [["Ta", "1a", 0, 0, 0], ["Ta", "2g", 0, 0, 0.2023], ["Ta", "2g", 0, 0, 0.4007], ["W", "2h", 0.5, 0.5, 0.1007], ["W", "2h", 0.5, 0.5, 0.3034], ["Ir", "1d", 0.5, 0.5, 0.5]], "relaxed_in": "r²SCAN", "starting_structure": "a calculated one from the Alexandria database"}, "values": {"sites": {"Ta1": {"Vzz_1e21_V_per_m2": null}, "Ta2": {"Vzz_1e21_V_per_m2": null}, "Ta3": {"Vzz_1e21_V_per_m2": 3.29, "asymmetry": 0.0, "isotope": "181Ta", "quadrupole_coupling_size_MHz": 252, "highest_NQR_line_MHz": 54.0}, "W1": {"Vzz_1e21_V_per_m2": -0.48, "asymmetry": 0.0}, "W2": {"Vzz_1e21_V_per_m2": 8.01, "asymmetry": 0.0}, "Ir": {"Vzz_1e21_V_per_m2": -25.6, "asymmetry": 0.0, "Vzz_axis": "along c", "isotope": "191Ir", "quadrupole_coupling_size_MHz": 506, "highest_NQR_line_MHz": 253}}}, "ground_state": {"method": "r²SCAN", "program": "dft", "energy_above_hull_meV_per_atom": 73, "magnetic_order": "none"}, "notes_on_the_results": {"notes": ["In 10²¹ V/m², Vzz comes out as +0.09 (asymmetry 0.00) at Ta1 and −1.18 (asymmetry 0.00) at Ta2. That isn't given as a value, since it changes much with the k-points.", "By Löwdin's projections in the DFT code, Ir's d orbitals hold 7.92 electrons, and dxy + dx²−y² − (dxz + dyz)/2 − dz² is +0.05, with z along the axis of Vzz. These counts move charge from anions to cations, so they compare only between sites with like neighbours, and to about 0.03 electron. A positive imbalance makes Vzz more positive, but uneven p orbitals, which aren't counted, often outweigh it.", "The gradient at Ir is less sure than the known error says.", "At Ta3, W1 and W2, a coarser mesh of k-points may change the gradient by up to a quarter, or by 0.04 × 10²¹ V/m² where it is small."]}, "run_times": {"this_property": ["r²SCAN single point with electric field gradients (10 atoms, 2,400 k-points): 3.1 min on 4 vCPUs (Intel Xeon).", "r²SCAN single point with electric field gradients on a coarser k-mesh as a check (10 atoms, 1,176 k-points): 44 s on 4 vCPUs (Intel Xeon).", "r²SCAN single point (10 atoms, 512 k-points): 29 s on 4 vCPUs (AMD EPYC).", "Together these used 17 vCPU-minutes."]}}